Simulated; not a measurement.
{"material": "amorphous Pb₅₀Bi₂₀Ba₁₀Te₂₀ oxide", "nominal_atomic_percent": {"Ba": 4.35, "Bi": 8.7, "O": 56.52, "Pb": 21.74, "Te": 8.7}, "how_its_cells_were_made": "The learned potential PET-MAD-S 1.6 cooled 6 melts of about 100 atoms (starting temperature 3900 to 4400 K) at 86 to 96 K/ps, with its pressure corrected to DFT's, to 45% of their starting temperature, and then to 300 K in a few ps. VASP, in r²SCAN+rVV10 without spin, then relaxed each glass's atoms and volume at 0 K. Springs kept the hot anions from pairing. So fast a quench leaves more disorder than a real glass has, and the composition may really crystallise or unmix.", "cell": "Number 3 of 6. One cell's values scatter about the glass's.", "atoms_in_the_cell": {"Ba": 5, "Bi": 8, "O": 57, "Pb": 22, "Te": 9}, "structure": {"method": "A learned potential's quench, last relaxed in r²SCAN+rVV10 by our DFT code.", "cubic_cell_side_angstrom": 12.626, "positions_angstrom": {"Ba": [[10.87, 8.73, 9.54], [9.56, 11.83, 6.01], [6.9, 1.05, 12.18], [12.05, 1.78, 0.11], [0.3, 5.53, 11.88]], "Bi": [[9.37, 7.74, 0.08], [1.58, 7.46, 9.04], [12.15, 4.9, 7.74], [5.19, 1.68, 8.71], [7.4, 2.81, 5.87], [9.22, 3.88, 0.89], [11.29, 10.8, 3.0], [5.4, 11.36, 2.1]], "O": [[11.56, 6.01, 9.58], [6.6, 0.67, 2.25], [0.49, 6.85, 7.28], [4.86, 12.43, 10.58], [5.06, 7.62, 10.89], [6.5, 2.55, 10.05], [11.83, 10.66, 11.2], [3.35, 8.6, 4.66], [7.08, 8.23, 0.55], [4.58, 3.55, 1.91], [4.79, 10.23, 6.62], [12.44, 2.74, 2.62], [7.37, 3.92, 12.56], [2.09, 7.33, 2.34], [1.65, 3.45, 0.4], [3.3, 7.72, 7.95], [10.25, 3.52, 8.74], [9.85, 9.03, 1.59], [4.71, 9.82, 0.25], [2.05, 0.52, 10.23], [10.22, 9.56, 4.43], [4.12, 0.24, 1.37], [4.8, 11.86, 4.5], [6.32, 7.48, 7.31], [1.25, 2.04, 7.83], [11.54, 7.81, 12.08], [10.67, 1.06, 7.51], [10.58, 4.03, 11.94], [5.72, 2.94, 7.02], [2.94, 10.54, 9.48], [7.15, 0.78, 5.27], [12.39, 5.51, 1.83], [8.56, 7.47, 5.66], [11.92, 11.93, 4.67], [1.58, 0.65, 3.5], [9.26, 11.52, 2.95], [9.06, 9.3, 11.37], [4.46, 6.4, 3.48], [4.23, 5.13, 11.81], [11.68, 1.33, 10.04], [2.85, 4.72, 6.59], [0.34, 4.31, 5.44], [11.61, 0.35, 2.3], [9.59, 10.67, 8.38], [7.06, 11.08, 0.43], [8.87, 7.35, 8.54], [9.28, 1.8, 0.77], [3.8, 3.16, 9.26], [10.51, 5.58, 6.6], [2.94, 10.58, 2.76], [7.56, 12.57, 8.04], [8.6, 12.14, 10.61], [6.56, 3.46, 4.07], [2.05, 5.48, 9.35], [7.19, 10.71, 5.6], [11.79, 6.83, 4.42], [2.29, 7.37, 11.56]], "Pb": [[2.05, 12.12, 1.59], [8.66, 1.05, 2.93], [6.04, 5.07, 2.49], [10.84, 7.99, 6.03], [5.88, 8.62, 5.4], [4.77, 9.18, 8.75], [12.39, 7.56, 2.44], [4.91, 1.85, 3.4], [6.41, 4.68, 10.7], [8.34, 9.46, 3.2], [1.47, 4.23, 2.51], [1.72, 3.03, 9.75], [11.02, 4.75, 4.47], [9.65, 5.16, 10.14], [0.44, 9.39, 12.38], [4.15, 5.29, 8.22], [0.4, 0.11, 8.53], [2.06, 2.82, 5.89], [9.89, 11.19, 12.3], [2.75, 10.81, 4.98], [1.79, 6.31, 5.42], [3.73, 2.97, 12.6]], "Te": [[5.85, 11.94, 6.1], [3.72, 8.05, 2.88], [3.15, 11.74, 10.89], [3.99, 6.98, 12.25], [7.97, 6.51, 7.17], [12.42, 1.18, 3.82], [7.96, 11.13, 9.16], [6.39, 9.58, 12.06], [10.05, 1.68, 9.13]]}}, "density": {"method": "The volume that VASP's r²SCAN+rVV10 gave after the learned potential's quench.", "known_error": "It was 4% from the measured density (root mean square) in 45 oxide glasses and dense films.", "g_per_cm3": 7.41}, "thermal_conductivity": {"method": "Calculated by the harmonic theory of Allen and Feldman, in r²SCAN+rVV10 without spin, by our plane-wave PAW DFT code. That relaxed the cell's atoms again at its volume, to 0.003 eV/Å, and found its force constants by perturbation theory, at 500 eV and Γ. They were interpolated to 4×4×4 wavevectors, with the long-ranged forces of the Born charges. A mode's diffusivity sums its couplings to the others by the heat flux, and we gave that sum's delta function a Gaussian's standard deviation of 0.6 meV, which is four spacings of the lower half of the modes. The modes have Bose–Einstein statistics, and the structure is frozen at every temperature. Anharmonicity, the long free paths of sound waves, any electrons' heat and a film's interfaces are left out.", "known_error": "It usually reads low, and it failed its check on films. For about 55 bulk oxide glasses at room temperature, it gave a median 0.8 of the measured value, and 0.65 to 1.1 for eight in ten. About a quarter of those were measured as diffusivities, which we multiplied by our own heat capacities. For 19 oxide and nitride films the median was 0.8 too, but that range was 0.5 to 1.6, and it predicted the changes between one laboratory's films no better than assuming none. In–Zn and In–Ga–Zn oxides read 0.45 to 0.75, and no oxide of Hf or Zr could be checked. Other temperatures are nearly unchecked, and the cold values can be much lower still, as Si₃N₄'s was at 100 K.", "cautions": ["Some of these results are doubtful; see the notes after them."], "at_300_k_w_per_m_k": 0.328, "along_x_y_and_z_at_300_k_w_per_m_k": [0.305, 0.332, 0.348], "by_temperature_w_per_m_k": {"100 K": 0.219, "150 K": 0.263, "200 K": 0.293, "250 K": 0.314, "300 K": 0.328, "400 K": 0.346, "500 K": 0.355, "600 K": 0.36}, "notes_on_the_results": {"cautions": ["In this cell, some interpolated modes away from Γ are imaginary, and are left out."]}}, "dielectric_response": {"method": "Perturbation theory in r²SCAN+rVV10 by our DFT code, on a shifted 2×2×2 mesh, with the ions' part from the harmonic modes at Γ. One soft mode can dominate that part in a cell.", "known_error": "These weren't themselves checked against measurements. In 356 oxide cells both constants were a median 2% above those of a method in VASP, whose static constant erred by about 25% against measured oxides. That one was 1.6 to 1.8 times too high for five of nine films with much La or Zr, and only 0.4 to 0.6 of the four highest measured constants, those of Nb₂O₅, SrTa₂O₆, LaLuO₃ and a bismuth borate.", "electronic_dielectric_constant": 4.75, "static_dielectric_constant": 18.3, "mean_born_charges_e": {"Ba": 2.87, "Bi": 3.43, "O": -2.33, "Pb": 2.78, "Te": 3.34}}, "run_times": ["r²SCAN+rVV10 relaxation, perturbation theory with a field and Allen–Feldman sums in our DFT code (101 atoms): 999 s on 16 vCPUs (AMD EPYC)."]}